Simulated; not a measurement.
{"formula": "Ca2PtGe3", "space_group": "P6/mmm", "property": "phonon-limited electrical resistivity", "method": {"name": "Harmonic phonons and their coupling to the electrons by linear response in r²SCAN, without spin–orbit coupling, and then the Boltzmann equation, whose result our own script scales to the converged plasma energy", "program": "dft", "known_error": "In our tests it gave 0.35 to 1.6 times the measured resistivities of 37 compounds, and typically 0.85 times."}, "notes": ["The mesh of phonons stands for a supercell 13 Å wide. The electrons' smearing of 0.4 eV, with which the phonons were calculated, can hide a weak charge-density wave. For the sums over the Fermi surface, the phonons and their coupling were interpolated onto a much denser mesh.", "The resistivity that is given without an axis is the inverse of the conductivity's mean over directions, the mean free path is a mean too, and the plasma energy a root mean square.", "Spin–orbit coupling is left out, which may matter with Pt.", "In our tests on 20 superconductors, λ in r²SCAN was typically 1.5 times the value inferred from experiment."], "values": {"resistivity_300K_microohm_cm": 33, "resistivity_by_axis_300K_microohm_cm": {"a": 36, "c": 29}, "resistivity_rise_300K_percent_per_K": 0.36, "resistivity_77K_microohm_cm": 6.0, "resistivity_of_8nm_wire_along_best_of_three_axes_300K_microohm_cm": 43, "current_weighted_mean_free_path_300K_nm": 10, "drude_lifetime_300K_fs": 13, "electronic_thermal_conductivity_by_wiedemann_franz_300K_W_per_m_K": 22, "plasma_energy_eV": 3.3, "plasma_energy_by_axis_eV": {"a": 3.0, "c": 3.9}, "root_mean_square_fermi_speed_1e6_m_per_s": 0.64, "states_of_both_spins_at_fermi_level_per_eV_per_atom": 0.23, "electron_phonon_coupling_lambda": 0.29, "transport_electron_phonon_coupling": 0.32, "phonon_energy_below_which_half_of_the_transport_coupling_lies_meV": 11, "phonon_energy_below_which_half_of_the_resistivity_at_77K_lies_meV": 10}, "structure": {"cell": {"a": 8.456, "c": 4.23}, "sites": [["Ca", "1a", 0, 0, 0], ["Ca", "3f", 0.5, 0, 0], ["Pt", "2d", "1/3", "2/3", 0.5], ["Ge", "6m", 0.1672, 0.3344, 0.5]], "relaxed_in": "r²SCAN", "starting_structure": "a calculated one from the Open Quantum Materials Database"}, "ground_state": {"method": "r²SCAN", "program": "dft", "energy_above_hull_meV_per_atom": 0, "magnetic_order": "none"}, "notes_on_the_results": {"notes": ["In μΩ cm, the resistivity is 1207 times the transport coupling, λ_tr, over the square of the plasma energy in eV, times 0.97 for how fully 300 K excites the phonons, and times 0.99 for the rest: the current favours the states that scatter least, and the bands change within kT of the Fermi level. The rise with temperature and the value at 77 K are by Ziman's formula, which at 77 K lay 10 to 80% above the full Boltzmann equation in our tests.", "The wire is a square one along c, the best of three directions at right angles, whose walls scatter every electron diffusely. Wires in other directions may differ: in our two tests on cubic metals, they gave up to 7% more in NiAl, and about twice as much in ReO₃.", "The mean free path isn't scaled to the converged plasma energy, and its convergence with the mesh for the Fermi surface wasn't checked. With an eighth of the points on the mesh for the Fermi surface, the resistivity comes out 1% higher, and the wire's differs by 1%. The full mesh's density of states is within 3% of the converged one. The phonons' own mesh wasn't refined. At q = (0, 0, 0.5) and q = (0.5, 0, 0.5) in the reciprocal axes of the cell that is given, where a distortion would double the primitive cell, the phonons are merely interpolated, so an instability there could be missed."]}, "run_times": {"this_property": ["r²SCAN single point, 2 runs (12 atoms): 9 s (54 k-points) and 26 s (432 k-points) on 4 vCPUs (AMD EPYC).", "r²SCAN relaxation (12 atoms, 225 k-points, 2 steps): 9 s on 16 vCPUs (AMD EPYC).", "r²SCAN DFPT electron–phonon coupling with its ground state, Boltzmann resistivity and Eliashberg equations (12 atoms, 324 k-points, 12-point q-mesh, 6,144-point fine k- and q-mesh): 15 min on 60 vCPUs (Intel Xeon).", "Together these used 15 vCPU-hours."]}}